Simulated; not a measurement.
{"material": "amorphous Al₇₇La₂₃ oxide", "family": "amorphous high-κ oxides", "design": {"base": "Al", "second": "La", "second_percent": 23, "third": null, "third_percent": 0, "fourth": null, "fourth_percent": 0, "nitrogen": 0}, "nominal_atomic_percent": {"Al": 30.8, "La": 9.2, "O": 60.0}, "method": "One cell of this glass, which learned potentials quenched from the melt and DFT then relaxed. One cell's values scatter about the glass's. Springs kept the hot anions from pairing. So fast a quench leaves more disorder than a real glass has, and the composition may really crystallise or unmix. VASP then calculated the cells in r²SCAN+rVV10 at one k-point, without spin. A cell counts as relaxed if no force is over 0.15 eV/Å. A learned potential proposes how the ions follow a strain or a field, and directions in which it slides are pinned. That can leave one cell's modulus a fifth too high. The moduli are Voigt's averages, an upper bound. Neighbours are counted within 1.32 times the cation's usual distance to its three nearest anions, and their means are over the cations. The mean bond length averages each kind of bond's median. The formation energy is from the elements' crystals and molecules, whose runs had their own cutoff and k-meshes, with no correction. The electrons' responses are plain r²SCAN's. The spectrum is of independent electrons on a finer mesh, with the empty bands raised by HSE06's shift. Tauc's line is fitted where α is 30,000 to 200,000 per cm, and no gap is given where it ends well below the cells' lowest transitions. The index is at 633 nm, from ε∞ in a finite field, with that spectrum's dispersion.", "check_against_measurements": {"summary": "Against measurements on dense films and bulk glasses of oxides and oxynitrides, this method's mean error, and its root-mean-square error in a change, were: density 1% low and 5% (45 cases); Young's modulus 18% low and 21% (29 cases); index 1% high and 3% (34 cases); dielectric constant κ 3% low and 37% (76 cases); Tauc gap 13% low and 23% (31 cases, and 1 with no value). Over amorphous materials of all sorts, they were 1% high and 2% for 50 bond lengths, and 1% high and 13% for 53 coordination numbers. No formation energy or thermal conductivity was compared.", "properties": {"density": {"bar": "met", "least_change_taken_as_resolved": "12%"}, "Young's modulus": {"bar": "missed, with an error in a change of 21% (23% among films), against a bar of 11% and 64% for predicting no change", "least_change_taken_as_resolved": "26%"}, "refractive index": {"bar": "missed, with an error in a change of 4.1% among films, against a bar of 3.5% and 19% for predicting no change", "least_change_taken_as_resolved": "7%"}, "dielectric constant κ": {"bar": "missed, with an error in a change of 37% (45% among films), against a bar of 15% and 90% for predicting no change", "least_change_taken_as_resolved": "57%"}, "Tauc gap": {"bar": "missed, with an error in a change of 23%, against a bar of 9% and 39% for predicting no change", "least_change_taken_as_resolved": "26%"}, "mean bond length": {"bar": "missed, with an error in a change of 2.7% among films, against a bar of 2% and 22% for predicting no change", "least_change_taken_as_resolved": "4%"}, "mean coordination number": {"bar": "missed, with an error in a change of 13% (15% among films), against a bar of 10% and 69% for predicting no change", "least_change_taken_as_resolved": "17%"}}}, "atoms_in_the_cell": {"Al": 30, "La": 10, "O": 60}, "density_g_per_cm3": 4.18, "youngs_modulus_gpa": 115.944, "mean_coordination": 5.1, "mean_bond_length_angstrom": 2.062, "formation_energy_ev_per_atom": -3.389, "static_dielectric_constant": 14.29, "refractive_index": 1.789, "tauc_gap_ev": 6.235, "bulk_modulus_gpa": 95.133, "shear_modulus_gpa": 44.701, "electronic_dielectric_constant": 3.141, "hse06_gap_between_levels_at_gamma_ev": 5.517, "failures": [], "structure_from_the_learned_potential": {"cubic_cell_side_angstrom": 10.8, "positions_angstrom": {"Al": [[4.49, 1.854, 9.145], [4.549, 4.48, 10.283], [5.823, 6.979, 6.465], [7.27, 0.424, 9.645], [10.14, 6.993, 5.287], [0.848, 10.553, 4.298], [4.638, 5.064, 4.549], [5.938, 8.522, 0.537], [1.64, 5.341, 9.457], [5.978, 7.863, 3.677], [8.109, 8.541, 6.213], [3.392, 4.297, 2.423], [8.076, 5.073, 5.797], [10.0, 6.791, 8.246], [8.355, 8.336, 9.537], [8.487, 7.24, 1.638], [4.105, 4.685, 7.404], [7.139, 5.302, 8.544], [6.937, 3.236, 10.761], [1.639, 0.636, 10.218], [3.401, 6.883, 0.468], [5.168, 9.866, 5.49], [6.888, 4.899, 2.948], [3.361, 9.114, 2.821], [1.122, 8.448, 9.837], [8.709, 9.94, 4.114], [2.617, 1.301, 2.366], [1.954, 5.271, 5.358], [0.878, 3.246, 0.983], [9.072, 4.204, 0.967]], "La": [[3.403, 1.919, 5.654], [0.748, 7.084, 2.392], [2.436, 8.467, 6.117], [5.868, 0.667, 2.143], [4.405, 9.587, 8.777], [10.493, 2.992, 4.303], [7.277, 1.765, 6.412], [9.654, 0.013, 1.187], [10.057, 3.153, 8.367], [10.058, 10.418, 7.747]], "O": [[5.997, 10.107, 10.605], [4.652, 7.722, 10.435], [5.845, 0.894, 8.534], [6.737, 8.916, 4.925], [1.097, 9.865, 0.042], [0.887, 10.258, 6.005], [3.762, 2.558, 2.634], [7.748, 8.916, 7.953], [9.555, 2.252, 6.132], [7.859, 4.195, 7.337], [5.598, 5.733, 7.671], [5.024, 2.786, 10.575], [5.632, 0.71, 4.849], [2.955, 7.659, 1.93], [3.252, 0.719, 9.602], [0.902, 3.955, 10.211], [8.379, 1.264, 8.388], [3.055, 5.891, 6.564], [9.525, 5.8, 1.5], [6.253, 4.766, 9.961], [5.187, 4.652, 2.954], [1.707, 1.257, 3.881], [7.502, 7.759, 0.244], [8.599, 3.779, 10.12], [5.478, 8.725, 2.202], [3.011, 5.213, 3.948], [10.239, 8.109, 9.408], [9.962, 7.81, 6.819], [1.669, 9.205, 3.534], [5.033, 8.467, 6.827], [1.589, 4.296, 2.141], [8.622, 10.059, 10.073], [3.588, 10.689, 2.091], [5.392, 6.58, 4.807], [8.544, 10.335, 5.86], [3.782, 5.204, 0.868], [7.574, 6.75, 6.218], [1.022, 6.738, 4.855], [1.449, 3.629, 5.641], [1.743, 6.857, 10.507], [10.071, 2.93, 1.641], [0.388, 1.202, 9.139], [9.78, 8.436, 1.735], [7.21, 6.698, 2.81], [2.105, 8.76, 8.442], [9.239, 8.229, 4.439], [4.218, 8.877, 4.334], [0.419, 5.584, 8.221], [7.799, 10.431, 2.678], [7.41, 3.952, 1.575], [9.728, 5.303, 5.314], [4.738, 3.907, 5.811], [3.79, 10.581, 6.494], [3.955, 2.932, 7.903], [1.563, 1.597, 0.959], [10.105, 0.164, 3.622], [3.37, 5.087, 9.111], [8.392, 6.49, 8.889], [7.341, 1.526, 0.282], [7.468, 4.179, 4.44]]}}, "structure_relaxed_by_dft": {"cubic_cell_side_angstrom": 10.785, "positions_angstrom": {"Al": [[4.492, 1.832, 9.142], [4.492, 4.471, 10.301], [5.768, 6.889, 6.486], [7.277, 0.423, 9.624], [10.112, 6.986, 5.242], [0.837, 10.548, 4.293], [4.648, 5.022, 4.546], [5.904, 8.505, 0.543], [1.605, 5.364, 9.434], [5.962, 7.838, 3.679], [7.992, 8.538, 6.359], [3.375, 4.255, 2.455], [8.051, 5.073, 5.797], [9.957, 6.81, 8.187], [8.347, 8.347, 9.574], [8.468, 7.246, 1.645], [4.111, 4.649, 7.418], [7.174, 5.252, 8.635], [6.893, 3.246, 10.77], [1.664, 0.627, 10.186], [3.345, 6.869, 0.489], [5.22, 9.858, 5.473], [6.879, 4.896, 2.941], [3.429, 9.094, 2.799], [1.122, 8.448, 9.792], [8.671, 9.819, 4.092], [2.623, 1.313, 2.357], [1.967, 5.273, 5.396], [0.86, 3.219, 0.972], [9.051, 4.222, 0.928]], "La": [[3.395, 1.891, 5.66], [0.671, 7.265, 2.441], [2.474, 8.471, 6.08], [5.859, 0.711, 2.132], [4.457, 9.548, 8.751], [10.529, 3.006, 4.265], [7.266, 1.799, 6.403], [9.633, 0.075, 1.18], [10.056, 3.157, 8.311], [10.081, 10.432, 7.722]], "O": [[6.0, 10.089, 10.592], [4.604, 7.708, 10.44], [5.864, 0.912, 8.519], [6.824, 8.898, 4.86], [1.096, 9.859, 0.017], [0.921, 10.274, 6.003], [3.817, 2.521, 2.668], [7.597, 8.933, 8.047], [9.55, 2.238, 6.099], [7.861, 4.199, 7.342], [5.619, 5.662, 7.711], [4.99, 2.773, 10.576], [5.686, 0.711, 4.856], [2.912, 7.655, 1.945], [3.28, 0.671, 9.584], [0.849, 4.008, 10.224], [8.395, 1.279, 8.373], [3.12, 5.891, 6.563], [9.498, 5.798, 1.528], [6.193, 4.792, 10.026], [5.172, 4.665, 2.925], [1.693, 1.266, 3.865], [7.465, 7.746, 0.259], [8.52, 3.855, 10.053], [5.415, 8.688, 2.203], [3.008, 5.16, 3.979], [10.231, 8.159, 9.3], [9.806, 7.829, 6.748], [1.73, 9.226, 3.562], [5.1, 8.448, 6.786], [1.575, 4.093, 2.258], [8.634, 10.072, 10.064], [3.594, 10.684, 2.084], [5.372, 6.557, 4.807], [8.579, 10.221, 5.864], [3.673, 5.173, 0.887], [7.527, 6.747, 6.208], [1.036, 6.732, 4.917], [1.445, 3.63, 5.693], [1.712, 6.867, 10.475], [10.019, 2.895, 1.565], [0.44, 1.24, 9.095], [9.75, 8.464, 1.541], [7.187, 6.697, 2.81], [2.133, 8.745, 8.406], [9.442, 8.145, 4.136], [4.267, 8.87, 4.334], [0.41, 5.617, 8.169], [7.772, 10.407, 2.662], [7.409, 3.929, 1.587], [9.705, 5.293, 5.307], [4.758, 3.866, 5.816], [3.847, 10.565, 6.485], [3.938, 2.904, 7.906], [1.579, 1.587, 0.931], [10.069, 0.12, 3.616], [3.328, 5.055, 9.102], [8.382, 6.511, 8.894], [7.332, 1.542, 0.266], [7.426, 4.17, 4.45]]}}, "run_times": ["melt and quench on the learned potential PET-MAD-S 1.6, 6 runs (100 atoms): 6,902 to 7,239 s each on 4 vCPUs (AMD EPYC).", "r²SCAN+rVV10 relaxation in VASP, 6 runs (100 atoms): 236 to 939 s each on 16 vCPUs (AMD EPYC, Intel Xeon).", "r²SCAN response to a field in VASP, 4 runs (100 atoms): 1,166 to 2,790 s each on 16 vCPUs (AMD EPYC, Intel Xeon).", "r²SCAN+rVV10 force constants in VASP, 4 runs (100 atoms): 742 to 1,146 s each on 16 vCPUs (AMD EPYC, Intel Xeon).", "r²SCAN+rVV10 elastic constants in VASP, 5 runs (100 atoms): 1,005 to 1,650 s each on 16 vCPUs (AMD EPYC, Intel Xeon).", "HSE06 levels in VASP, 4 runs (100 atoms): 124 to 344 s each on 16 vCPUs (AMD EPYC, Intel Xeon).", "r²SCAN optical spectrum in VASP, 4 runs (100 atoms): 496 to 924 s each on 16 vCPUs (AMD EPYC).", "r²SCAN+rVV10 elastic constants in VASP, with no result: 928 s on 16 vCPUs (Intel Xeon)."]}